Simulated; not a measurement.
{"material": "YSn₃ on AlGaN₂(10-10)", "family": "contacts to nitride semiconductors", "design": {"semiconductor": "AlGaN2", "face": "(10-10)", "contact": "YSn3"}, "name": "YSn₃ on AlGaN₂(10-10)", "semiconductor": "AlGaN2", "semiconductor_face": "(10-10)", "contact": "YSn3", "contact_structure": "relaxed from COD 4343790", "contact_space_group": "Pm-3m", "spin": "none, so any magnetic order is left out", "terminating_element": null, "segregated_element": null, "method": "Periodic cells of alternating semiconductor and contact, each with two interfaces and its own orientation of the contact, which takes the strain. The learned potential PET-MAD chose each cell's endings and arrangement. Our DFT code then relaxed all but the semiconductor's middle in r²SCAN (PAW, 480 eV). A barrier joins r²SCAN's Fermi level to the bulk's HSE06 band edges through the electrostatic potential in that middle, with spin–orbit coupling in the valence edge. It is the named face's, and the interface energy is the mean of that face's and the opposite one's. The interface energy is against the bulk semiconductor and the strained contact, whose strain energy is the learned potential's, at the chemical potentials given, which are in the middle of any range that is left free, and against the pure element for any added atoms. That with no reservoir has each cell at the potentials that favour it least, of those that the two crystals allow with the difference between the two mixed elements held as given. A relaxation has settled once its forces are under 0.12 eV/Å and the next step promises under 0.03 eV, or once they are under 0.35 eV/Å and two steps have gained under 0.03 eV.", "check_against_measurements": {"summary": "This method failed its comparison with measurements on such contacts. Against published electron barriers of 13 contacts on GaN and AlN, it was 1.16 eV off (root mean square), though studies of n-type and p-type layers differ by more than that among themselves. Within one study, the difference between two contacts was 1.00 eV off, which is worse than the 0.42 eV of predicting none. AlGaN₂, BN, most compounds and interface energies are unchecked. That comparison came before the search was made to favour stoichiometric faces, and a rerun of most of its cases was still worse than predicting none. The calculated gaps of GaN and AlN are 3.15 and 5.61 eV, against a measured 3.43 (Liu et al., MRS Proceedings) and 6.02 (Physical Review B 82, 075208, 2010). So these values are this method's, and aren't known to be a real contact's.", "properties": {}}, "notes": ["with one cell, the barrier is that of the arrangement found, and another search could give a different one", "this face is nonpolar, but the ordered crystal's two sides differ, so the barrier is one side's, and is rough, as the potential's slope in the semiconductor's middle is followed in a straight line to the face", "every interface is clean and at 0 K; the search lets the outer 3 to 4 Å of each crystal mix, which for a reactive metal can take up most or all of the contact, as that may be only 11 Å thick", "the search is short and can miss the lowest arrangement, and the barriers have no image lowering or band bending", "the k-mesh is shifted to leave out the zone's centre, so states at a band's very edge aren't sampled; a negative barrier means that the Fermi level lies in the band, and its size is rough", "VASP supplied the band edges' small steps from the k-mesh to the true extrema, and the spin–orbit shift", "the two mixed elements' chemical potentials differ as the energies of formation of AlN and GaN do, or as nearly as the contact allows", "in choosing the cells, any more or less N than a stoichiometric face has was priced at whichever end of the semiconductor's range of chemical potentials favours it least", "AlGaN₂ is an ordered crystal, which stands for the alloy with equal parts"], "electron_barrier_eV": 1.59, "hole_barrier_eV": 2.6, "hse06_band_gap_eV": 4.18, "interface_energy_J_per_m2": 0.53, "interface_energy_with_no_reservoir_J_per_m2": 1.15, "values_are": "means over the cells", "cells_without_a_result": 0, "barrier_standard_error_eV": 0.27, "barrier_standard_error_is": "from the 0.27 eV by which such a contact's cells usually scatter", "chemical_potentials_against_the_elements_eV": {"Al": -2.6, "Ga": -0.65, "N": -0.65, "Y": -1.0, "Sn": -0.33}, "cells": [{"contact_face": "(100)", "contact_strains_percent": [2.3, -5.3], "area_angstrom2": 64.1, "formula": "Al36Ga39N76Sn26Y13", "electron_barrier_eV": 1.59, "hole_barrier_eV": 2.6, "interface_energy_J_per_m2": 0.53, "rough_electron_barrier_at_the_opposite_face_eV": 2.08, "k_mesh": [4, 4, 1], "largest_force_eV_per_angstrom": 0.109, "relaxation_settled": true, "thickest_mixed_layer_angstrom": 0.0, "contact_atoms": 39, "contact_atoms_over_3.6_angstrom_from_the_semiconductors": 29, "structure_from_the_learned_potential": {"lattice_angstrom": [[-6.291, 0.0, 0.0], [-3.145, -10.195, 0.0], [1.746, -3.745, 42.068]], "species": ["Sn", "Sn", "Sn", "Sn", "Sn", "Sn", "Sn", "Y", "Y", "Y", "Sn", "Ga", "Ga", "N", "N", "N", "N", "Ga", "Ga", "N", "N", "Al", "Al", "Al", "Al", "N", "N", "N", "Ga", "N", "Ga", "N", "N", "Ga", "Ga", "Al", "N", "Al", "N", "Al", "Al", "N", "N", "N", "N", "N", "N", "Ga", "Ga", "Ga", "Ga", "Al", "N", "Al", "N", "Al", "N", "Al", "N", "Ga", "N", "Ga", "N", "Ga", "N", "Ga", "N", "Al", "N", "Al", "N", "Al", "N", "Al", "N", "Ga", "N", "Ga", "N", "Ga", "N", "Ga", "N", "Al", "N", "Al", "N", "Al", "N", "Al", "N", "Ga", "N", "Ga", "N", "Ga", "N", "Ga", "N", "Al", "N", "Al", "N", "Al", "N", "Al", "N", "Ga", "N", "Ga", "N", "Ga", "N", "Ga", "N", "Al", "N", "Al", "N", "Al", "N", "Al", "N", "Ga", "N", "Ga", "N", "Ga", "N", "Ga", "N", "Al", "Al", "Al", "Al", "N", "N", "N", "N", "N", "N", "N", "Ga", "Ga", "N", "Ga", "Ga", "Al", "Al", "Al", "N", "N", "N", "Al", "N", "N", "Ga", "N", "N", "Ga", "N", "Ga", "Y", "Y", "Y", "Y", "Sn", "Sn", "Sn", "Sn", "Sn", "Sn", "Y", "Y", "Y", "Sn", "Sn", "Sn", "Sn", "Sn", "Sn", "Sn", "Sn", "Sn", "Y", "Y", "Y", "Sn", "Sn", "Sn"], "cartesian_positions_angstrom": [[-6.42, -0.42, -17.238], [-3.141, -0.439, -17.306], [-6.346, -3.988, -17.099], [-3.099, -3.996, -17.097], [-3.2, -7.227, -16.998], [-6.278, -7.21, -17.0], [-4.724, -2.119, -15.31], [-7.865, -9.266, -14.698], [-4.719, -5.235, -14.485], [-7.866, -5.397, -14.453], [-1.573, -0.284, -14.317], [-3.031, -2.612, -13.193], [-6.41, -2.616, -13.191], [-6.268, -9.533, -13.161], [-3.17, -9.535, -13.158], [-3.116, -4.536, -13.124], [-6.323, -4.539, -13.124], [-6.042, -7.576, -13.135], [-3.392, -7.578, -13.133], [-3.148, -1.883, -11.415], [-6.289, -1.885, -11.414], [-3.15, 0.026, -11.38], [-6.286, 0.024, -11.38], [-3.142, -5.091, -11.318], [-6.293, -5.092, -11.317], [-6.285, -6.982, -11.3], [-3.152, -6.982, -11.3], [-7.864, -9.624, -10.462], [-4.718, -2.557, -10.467], [-4.719, -9.629, -10.449], [-1.573, -2.55, -10.446], [-4.718, -4.51, -10.428], [-1.573, -4.506, -10.422], [-7.864, -7.663, -10.436], [-4.718, -7.666, -10.388], [-4.718, 0.005, -8.633], [-4.718, -1.89, -8.658], [-1.572, 0.004, -8.625], [-1.573, -1.888, -8.646], [-7.863, -5.094, -8.607], [-4.718, -5.089, -8.607], [-7.864, -6.99, -8.622], [-4.719, -6.983, -8.598], [-3.144, -9.618, -7.725], [-6.293, -9.618, -7.725], [-6.291, -4.514, -7.713], [-3.145, -4.514, -7.713], [-3.148, -2.552, -7.724], [-6.289, -2.552, -7.724], [-6.296, -7.652, -7.705], [-3.141, -7.652, -7.705], [-3.145, -5.088, -5.894], [-3.145, -6.983, -5.9], [-6.29, -5.088, -5.894], [-6.292, -6.983, -5.9], [-3.144, -10.186, -5.9], [-6.291, -1.886, -5.913], [-6.291, -10.186, -5.9], [-3.146, -1.886, -5.913], [-4.718, -7.645, -4.994], [-4.718, -9.611, -4.994], [-7.864, -7.645, -4.994], [-7.864, -9.611, -4.994], [-1.573, -2.548, -4.994], [-1.573, -4.514, -4.994], [-4.718, -2.548, -4.994], [-4.718, -4.514, -4.994], [-1.573, -5.086, -3.178], [-7.864, -6.978, -3.178], [-4.718, -5.086, -3.178], [-4.718, -6.978, -3.178], [-7.864, -10.184, -3.178], [-4.718, -1.881, -3.178], [-4.718, -10.184, -3.178], [-1.573, -1.881, -3.178], [-3.145, -7.645, -2.27], [-3.145, -9.611, -2.27], [-6.291, -7.645, -2.27], [-6.291, -9.611, -2.27], [-6.291, -2.548, -2.27], [-6.291, -4.514, -2.27], [-3.145, -2.548, -2.27], [-3.145, -4.514, -2.27], [-6.291, -5.086, -0.454], [-6.291, -6.978, -0.454], [-3.145, -5.086, -0.454], [-3.145, -6.978, -0.454], [-6.291, -10.184, -0.454], [-3.145, -1.881, -0.454], [-3.145, -10.184, -0.454], [-6.291, -1.881, -0.454], [-7.864, -7.645, 0.454], [-7.864, -9.611, 0.454], [-4.718, -7.645, 0.454], [-4.718, -9.611, 0.454], [-4.718, -2.548, 0.454], [-4.718, -4.514, 0.454], [-1.573, -2.548, 0.454], [-1.573, -4.514, 0.454], [-4.718, -5.086, 2.27], [-4.718, -6.978, 2.27], [-1.573, -5.086, 2.27], [-7.864, -6.978, 2.27], [-4.718, -10.184, 2.27], [-1.573, -1.881, 2.27], [-7.864, -10.184, 2.27], [-4.718, -1.881, 2.27], [-6.291, -7.645, 3.178], [-6.291, -9.611, 3.178], [-3.145, -7.645, 3.178], [-3.145, -9.611, 3.178], [-3.145, -2.548, 3.178], [-3.145, -4.514, 3.178], [-6.291, -2.548, 3.178], [-6.291, -4.514, 3.178], [-3.145, -5.086, 4.994], [-3.145, -6.978, 4.994], [-6.291, -5.086, 4.994], [-6.291, -6.978, 4.994], [-3.145, -10.184, 4.994], [-6.291, -1.881, 4.994], [-6.291, -10.184, 4.994], [-3.145, -1.881, 4.994], [-4.72, -7.646, 5.893], [-4.724, -9.607, 5.911], [-7.86, -7.646, 5.891], [-7.859, -9.608, 5.912], [-1.574, -2.541, 5.899], [-1.571, -4.508, 5.896], [-4.718, -2.538, 5.903], [-4.72, -4.505, 5.894], [-4.717, -5.081, 7.677], [-7.858, -5.081, 7.683], [-1.587, 0.007, 7.712], [-4.707, 0.01, 7.717], [-1.576, -1.884, 7.73], [-7.852, -6.977, 7.729], [-4.721, -6.977, 7.736], [-4.724, -1.88, 7.746], [-3.146, -4.478, 8.568], [-3.148, -9.618, 8.594], [-6.284, -4.51, 8.594], [-3.137, -7.662, 8.596], [-6.289, -7.667, 8.629], [-6.294, -9.621, 8.681], [-6.296, -2.544, 8.648], [-3.148, -2.505, 8.662], [-3.154, -5.069, 10.304], [-6.322, -0.062, 10.351], [-6.268, -5.068, 10.359], [-3.109, -6.952, 10.423], [-6.347, -1.946, 10.502], [-6.292, -6.982, 10.517], [-3.123, -0.003, 10.535], [-3.122, -1.902, 10.51], [-4.647, -9.595, 11.343], [-4.677, -7.663, 11.331], [-7.952, -9.714, 11.38], [-1.568, -4.633, 11.365], [-7.866, -7.738, 11.38], [-4.698, -4.676, 11.436], [-1.602, -2.641, 11.45], [-4.721, -2.396, 11.956], [-3.078, -5.657, 13.007], [-6.207, -5.808, 13.119], [-3.247, -9.396, 13.193], [-1.761, -1.72, 14.109], [-4.504, -0.968, 15.144], [-7.676, -7.622, 15.294], [-4.636, -4.104, 15.313], [-4.619, -7.482, 15.409], [-1.457, -4.276, 15.415], [-2.88, -9.184, 17.677], [-6.158, -5.774, 17.887], [-3.065, -2.581, 17.743], [-6.035, -9.368, 17.55], [-3.019, -5.912, 17.714], [-6.199, -2.325, 17.684], [-4.585, -7.672, 20.048], [-1.424, -4.147, 20.189], [-4.566, -0.731, 20.034], [-1.432, -0.721, 20.038], [-7.69, -7.626, 20.088], [-4.605, -4.155, 20.19], [-2.984, -9.238, 22.414], [-6.113, -6.138, 22.531], [-3.034, -2.334, 22.418], [-6.129, -9.39, 22.646], [-2.976, -5.812, 22.418], [-6.172, -2.44, 22.454]]}, "structure_relaxed_in_r2scan": {"lattice_angstrom": [[-6.291, 0.0, 0.0], [-3.145, -10.195, 0.0], [1.789, -3.809, 41.984]], "species": ["Sn", "Sn", "Sn", "Sn", "Sn", "Sn", "Sn", "Y", "Y", "Y", "Sn", "Ga", "Ga", "N", "N", "N", "N", "Ga", "Ga", "N", "N", "Al", "Al", "Al", "Al", "N", "N", "N", "Ga", "N", "Ga", "N", "N", "Ga", "Ga", "Al", "N", "Al", "N", "Al", "Al", "N", "N", "N", "N", "N", "N", "Ga", "Ga", "Ga", "Ga", "Al", "N", "Al", "N", "Al", "N", "Al", "N", "Ga", "N", "Ga", "N", "Ga", "N", "Ga", "N", "Al", "N", "Al", "N", "Al", "N", "Al", "N", "Ga", "N", "Ga", "N", "Ga", "N", "Ga", "N", "Al", "N", "Al", "N", "Al", "N", "Al", "N", "Ga", "N", "Ga", "N", "Ga", "N", "Ga", "N", "Al", "N", "Al", "N", "Al", "N", "Al", "N", "Ga", "N", "Ga", "N", "Ga", "N", "Ga", "N", "Al", "N", "Al", "N", "Al", "N", "Al", "N", "Ga", "N", "Ga", "N", "Ga", "N", "Ga", "N", "Al", "Al", "Al", "Al", "N", "N", "N", "N", "N", "N", "N", "Ga", "Ga", "N", "Ga", "Ga", "Al", "Al", "Al", "N", "N", "N", "Al", "N", "N", "Ga", "N", "N", "Ga", "N", "Ga", "Y", "Y", "Y", "Y", "Sn", "Sn", "Sn", "Sn", "Sn", "Sn", "Y", "Y", "Y", "Sn", "Sn", "Sn", "Sn", "Sn", "Sn", "Sn", "Sn", "Sn", "Y", "Y", "Y", "Sn", "Sn", "Sn"], "cartesian_positions_angstrom": [[-6.49, -0.356, -17.202], [-3.209, -0.329, -17.328], [-6.344, -3.983, -17.083], [-3.11, -4.002, -17.085], [-3.218, -7.218, -16.976], [-6.312, -7.217, -16.97], [-4.727, -2.087, -15.299], [-7.861, -9.221, -14.676], [-4.716, -5.263, -14.489], [-7.864, -5.422, -14.436], [-1.551, -0.322, -14.29], [-3.013, -2.613, -13.216], [-6.424, -2.617, -13.209], [-6.27, -9.524, -13.152], [-3.154, -9.523, -13.136], [-3.12, -4.53, -13.12], [-6.316, -4.534, -13.119], [-6.015, -7.573, -13.146], [-3.397, -7.568, -13.144], [-3.145, -1.882, -11.412], [-6.286, -1.883, -11.406], [-3.148, 0.028, -11.384], [-6.281, 0.026, -11.377], [-3.142, -5.087, -11.322], [-6.289, -5.089, -11.322], [-6.28, -6.975, -11.296], [-3.151, -6.972, -11.292], [-7.859, -9.618, -10.447], [-4.715, -2.552, -10.48], [-4.716, -9.621, -10.437], [-1.571, -2.545, -10.46], [-4.716, -4.501, -10.419], [-1.571, -4.499, -10.415], [-7.861, -7.658, -10.451], [-4.716, -7.658, -10.397], [-4.716, 0.008, -8.636], [-4.716, -1.887, -8.651], [-1.572, 0.008, -8.631], [-1.572, -1.886, -8.642], [-7.862, -5.091, -8.615], [-4.717, -5.085, -8.614], [-7.862, -6.987, -8.618], [-4.717, -6.981, -8.591], [-3.143, -9.614, -7.717], [-6.291, -9.614, -7.716], [-6.29, -4.51, -7.708], [-3.144, -4.511, -7.707], [-3.146, -2.551, -7.73], [-6.288, -2.551, -7.731], [-6.295, -7.65, -7.71], [-3.139, -7.65, -7.711], [-3.145, -5.089, -5.9], [-3.144, -6.984, -5.893], [-6.291, -5.088, -5.9], [-6.292, -6.983, -5.893], [-3.145, -10.187, -5.906], [-6.29, -1.888, -5.908], [-6.291, -10.187, -5.906], [-3.146, -1.888, -5.907], [-4.718, -7.645, -4.994], [-4.718, -9.611, -4.994], [-7.864, -7.645, -4.994], [-7.864, -9.611, -4.994], [-1.573, -2.548, -4.994], [-1.573, -4.514, -4.994], [-4.718, -2.548, -4.994], [-4.718, -4.514, -4.994], [-1.573, -5.086, -3.178], [-7.864, -6.978, -3.178], [-4.718, -5.086, -3.178], [-4.718, -6.978, -3.178], [-7.864, -10.184, -3.178], [-4.718, -1.881, -3.178], [-4.718, -10.184, -3.178], [-1.573, -1.881, -3.178], [-3.145, -7.645, -2.27], [-3.145, -9.611, -2.27], [-6.291, -7.645, -2.27], [-6.291, -9.611, -2.27], [-6.291, -2.548, -2.27], [-6.291, -4.514, -2.27], [-3.145, -2.548, -2.27], [-3.145, -4.514, -2.27], [-6.291, -5.086, -0.454], [-6.291, -6.978, -0.454], [-3.145, -5.086, -0.454], [-3.145, -6.978, -0.454], [-6.291, -10.184, -0.454], [-3.145, -1.881, -0.454], [-3.145, -10.184, -0.454], [-6.291, -1.881, -0.454], [-7.864, -7.645, 0.454], [-7.864, -9.611, 0.454], [-4.718, -7.645, 0.454], [-4.718, -9.611, 0.454], [-4.718, -2.548, 0.454], [-4.718, -4.514, 0.454], [-1.573, -2.548, 0.454], [-1.573, -4.514, 0.454], [-4.718, -5.086, 2.27], [-4.718, -6.978, 2.27], [-1.573, -5.086, 2.27], [-7.864, -6.978, 2.27], [-4.718, -10.184, 2.27], [-1.573, -1.881, 2.27], [-7.864, -10.184, 2.27], [-4.718, -1.881, 2.27], [-6.291, -7.645, 3.178], [-6.291, -9.611, 3.178], [-3.145, -7.645, 3.178], [-3.145, -9.611, 3.178], [-3.145, -2.548, 3.178], [-3.145, -4.514, 3.178], [-6.291, -2.548, 3.178], [-6.291, -4.514, 3.178], [-3.145, -5.086, 4.994], [-3.145, -6.978, 4.994], [-6.291, -5.086, 4.994], [-6.291, -6.978, 4.994], [-3.145, -10.184, 4.994], [-6.291, -1.881, 4.994], [-6.291, -10.184, 4.994], [-3.145, -1.881, 4.994], [-4.722, -7.644, 5.904], [-4.723, -9.603, 5.899], [-7.859, -7.645, 5.902], [-7.859, -9.605, 5.902], [-1.574, -2.54, 5.91], [-1.571, -4.504, 5.89], [-4.718, -2.536, 5.917], [-4.72, -4.502, 5.889], [-4.72, -5.072, 7.687], [-7.859, -5.074, 7.692], [-1.588, 0.018, 7.715], [-4.707, 0.021, 7.722], [-1.576, -1.874, 7.724], [-7.85, -6.97, 7.722], [-4.726, -6.969, 7.726], [-4.725, -1.871, 7.744], [-3.147, -4.458, 8.559], [-3.148, -9.602, 8.575], [-6.286, -4.497, 8.594], [-3.141, -7.648, 8.606], [-6.29, -7.648, 8.66], [-6.292, -9.601, 8.66], [-6.302, -2.532, 8.665], [-3.146, -2.49, 8.68], [-3.148, -5.041, 10.306], [-6.325, -0.039, 10.35], [-6.275, -5.034, 10.382], [-3.119, -6.922, 10.386], [-6.357, -1.925, 10.491], [-6.294, -6.956, 10.517], [-3.119, 0.03, 10.536], [-3.116, -1.873, 10.507], [-4.643, -9.567, 11.315], [-4.666, -7.633, 11.366], [-7.947, -9.683, 11.34], [-1.575, -4.6, 11.372], [-7.894, -7.693, 11.391], [-4.698, -4.64, 11.439], [-1.605, -2.585, 11.522], [-4.725, -2.358, 11.953], [-3.118, -5.59, 12.983], [-6.262, -5.907, 13.084], [-3.193, -9.366, 13.186], [-1.719, -1.584, 14.198], [-4.575, -1.074, 15.013], [-7.664, -7.719, 15.435], [-4.706, -4.095, 15.29], [-4.582, -7.561, 15.486], [-1.515, -4.252, 15.394], [-2.822, -9.538, 17.632], [-6.145, -5.777, 17.837], [-3.046, -2.53, 17.655], [-5.988, -9.357, 17.563], [-3.002, -6.027, 17.758], [-6.198, -2.518, 17.598], [-4.522, -7.722, 19.987], [-1.453, -4.172, 20.146], [-4.534, -0.849, 20.063], [-1.398, -0.86, 20.092], [-7.636, -7.759, 19.978], [-4.622, -4.134, 20.135], [-2.966, -9.263, 22.436], [-6.133, -6.148, 22.466], [-3.095, -2.456, 22.458], [-6.105, -9.44, 22.558], [-2.99, -5.883, 22.39], [-6.215, -2.472, 22.412]]}}], "notes_on_the_results": {"notes": ["the search could add or remove atoms at the chemical potentials given, as if from a reservoir, and the interface energy includes what that gained; had the two crystals been their only source, with pure elements left over or the alloy's proportions shifted, the same cells would give 1.15 J/m², or less if those elements reacted in turn"]}, "run_times": ["structure search with the learned potential PET-MAD (190 atoms): 682 s on 16 vCPUs (AMD EPYC).", "r²SCAN relaxation in our DFT code (190 atoms): 534 s on 16 vCPUs (Intel Xeon).", "r²SCAN single point in our DFT code (190 atoms): 1,500 s on 16 vCPUs (Intel Xeon)."]}